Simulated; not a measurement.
{"formula": "WN2", "space_group": "Fd-3m", "property": "relaxed structure and formation energy", "method": {"name": "r²SCAN", "program": "our DFT code", "known_error": "On compounds other than oxides and halides in our tests, it missed measured formation enthalpies by 0.06 eV per atom and volumes by 1.6% on average. Its competing phases and elements may have used one too. Put on one zero, their energies agreed within 0.13 meV per atom in nine of ten, but about one magnetic run in fifty ended in another state."}, "notes": ["The values with spin–orbit coupling rest on a further run, with no atom moved. All the others leave it out. In our tests on six compounds, our DFT code and VASP differed by 0.01 eV per atom on average in the coupling's effect on the formation energy.", "The hull is built from a list of measured and predicted phases of these elements, in the same method. Most of those were relaxed by a learned potential and then loosely by DFT, which in a few left the potential's cell as it was.", "In our tests the cohesive energies of 22 transition metals missed by 0.4 eV per atom on average, and a compound carries its elements' errors in proportion.", "The formation energy is relative to bcc W and N₂ molecules."], "structure": {"origin_choice": 2, "cell": {"a": 8.504}, "sites": [["W", "8a", 0.125, 0.125, 0.125], ["N", "16c", 0, 0, 0]], "relaxed_in": "r²SCAN", "before_relaxation": {"source": "a calculated one from the Materials Project", "space_group": "Pna2_1", "cell": {"a": 5.889, "b": 8.134, "c": 6.007}, "sites": [["W", "4a", 0.0515, 0.1243, 0], ["N", "4a", 0.0102, 0.0281, 0.2781], ["N", "4a", 0.1521, 0.7023, 0.4693]]}}, "values": {"formation_energy_eV_per_atom": -0.305, "energy_above_hull_meV_per_atom": 166, "cohesive_energy_eV_per_atom": 6.15, "band_gap_eV": 0.96, "gap_is_direct": true, "least_direct_gap_eV": 0.96, "density_g_per_cm3": 4.58, "volume_Å3_per_atom": 25.62, "magnetic_order": "none", "formation_energy_with_spin_orbit_eV_per_atom": -0.283, "band_gap_with_spin_orbit_eV": 0.9, "least_direct_gap_with_spin_orbit_eV": 0.9, "dimensions_of_bonding": 3, "is_polar": false, "nearest_neighbours_Å": {"W–N": 1.84}, "neighbours": {"W": "4 N at 1.84 Å [WN₄ tetrahedron]", "N": "2 W at 1.84 Å (180° apart)"}, "shortest_distances_of_other_pairs_Å": {"W–W": 3.68}, "lowest_mixture_of_other_formulas": [{"formula": "W2N3", "space_group": "Cm", "share_of_atoms": 0.833, "formation_energy_eV_per_atom": -0.562, "structure_is_from": "the Materials Project"}, {"formula": "N2", "space_group": "Pa-3", "share_of_atoms": 0.167, "formation_energy_eV_per_atom": -0.016, "structure_is_from": "the Materials Project"}], "energy_above_that_mixture_meV_per_atom": 166}, "measured": ["Measured on WN2 (hexagonal): density 7700 kg/m³, or 7.7 g/cm³.", "Measured on WN2 (phase not stated): density 7.7 g/cm³ (298 K).", "Measured on WN2 (hexagonal): density 7700 kg/m³.", "Measured on WN2 (R-3m): volume 13.18 Å³/atom (diffraction)."], "notes_on_the_results": {"notes": ["DFT reaches this structure both by itself and after a learned potential has taken the relaxation's first steps. No distortion of lower symmetry was looked for, except any that an order of spins or orbitals brings, so the crystal may be unstable against one.", "The crystal's relaxation began in space group Pna2_1 with 12 atoms in the primitive cell, and ended within 0.03 Å of the higher symmetry of space group Fd-3m.", "Through its 4 N, W shares corners with 4 W (W–N–W 180°).", "Another structure of this formula, one from the Materials Project in space group P6_3/mmc, lies 59 meV per atom below the crystal. That structure has a formation energy of −0.363 eV per atom and 9.5 Å³ per atom, and is listed with 6 atoms in its primitive cell. On its own mesh of k-points, that structure's gap is 1.6 eV in r²SCAN.", "No moments survive from a start with parallel spins.", "The band gap is direct, at Γ. The valence bands are as high at L, to within 0.01 eV.", "At its size, the gap in r²SCAN is typically 20 to 40% too narrow, by our tests, and can be under half the real one."]}, "run_times": {"relaxation_and_ground_state": ["The learned potential PET-MAD, first guess at the structure, which DFT may not use (12 atoms): 12 s on 4 vCPUs (AMD EPYC).", "Our DFT code, r²SCAN single point, 7 runs: from 5 s (6 atoms, 4×4×4 k-mesh) to 28 s (12 atoms, 192 k-points) on 4 vCPUs (AMD EPYC), summing to 1.7 min.", "Our DFT code, r²SCAN relaxation, 4 runs: from 6 s (6 atoms, 5×5×5 k-mesh, 2 steps) to 26 s (12 atoms, 36 k-points, 8 steps) on 4 vCPUs (AMD EPYC), summing to 66 s.", "Our DFT code, r²SCAN relaxation, 2 runs (12 atoms): 9 s (72 k-points, 4 steps) and 10 s (108 k-points, 2 steps) on 16 vCPUs (AMD EPYC).", "Our DFT code, r²SCAN single point with band energies, 2 runs (6 atoms, 5×5×5 k-mesh): 5 s (bands at 12 k-points) and 7 s (bands at 47 k-points) on 4 vCPUs (AMD EPYC).", "Our DFT code, r²SCAN+SOC single point with band energies (6 atoms, 4×4×4 k-mesh, bands at 7 k-points): 10 s on 4 vCPUs (AMD EPYC).", "Together these used 19 vCPU-minutes."]}}